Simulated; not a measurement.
{"formula": "Y2MnPd9", "space_group": "P4/mmm", "property": "magnetic moments under pressure", "method": {"name": "r²SCAN, from cells of slightly less and more volume with the shape and atoms relaxed, at 0 K", "program": "dft", "known_error": "In our tests of r²SCAN on three strongly magnetic metals, the net moment's fall with pressure was within 12% of the measured one in two of them, but three times too small in YFe₂, and in 29 crystals whose d ln m/d ln V was 1 or more, another meta-GGA found no magnetic order in half, and typically differed by a factor of two in the rest."}, "notes": ["The remaining notes are on the crystal's structure and ground state.", "r²SCAN can give a metal moments that are too large, or that the real one lacks, and can choose the wrong order."], "caution": "The crystal's structure or ground state is in some doubt; see the notes after the results.", "structure": {"cell": {"a": 4.052, "c": 12.009}, "sites": [["Y", "2g", 0, 0, 0.3267], ["Mn", "1a", 0, 0, 0], ["Pd", "1c", 0.5, 0.5, 0], ["Pd", "2e", 0, 0.5, 0.5], ["Pd", "2h", 0.5, 0.5, 0.3287], ["Pd", "4i", 0, 0.5, 0.1548]], "relaxed_in": "r²SCAN", "starting_structure": "a calculated one from the Alexandria database"}, "values": {"log_moment_slope_with_log_volume": 0.09, "hydrostatic_bulk_modulus_GPa": 143}, "ground_state": {"method": "r²SCAN", "program": "dft", "energy_above_hull_meV_per_atom": 20, "magnetic_order": "antiferromagnetic", "kind_of_order_is_decided_in_this_method": false}, "notes_on_the_results": {"notes": ["With 2% less and more volume (steps of 0.02 in ln V), and the shape and atoms relaxed, in the same magnetic order, the pressure changes by +3.00 and −2.71 GPa, which is a bulk modulus of 143 GPa. Each 1% of volume changes a by 0.35% and c by 0.31%.", "The integral of the spin density's size, which is 0.44 μB per atom, changes by −0.22% when squeezed and by +0.15% when stretched, so d ln m/d ln V is 0.09.", "The remaining notes are on the crystal's structure and ground state.", "The magnetic order is undecided, since the lowest states are too close to rank with confidence."]}, "run_times": {"this_property": ["r²SCAN relaxation in a fixed cell, 5 runs (24 atoms, 242 k-points, spin-polarised): from 49 s to 79 s (both of those: 3 steps) on 16 vCPUs (AMD EPYC), summing to 5.5 min."]}}